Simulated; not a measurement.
{"formula": "SnP4", "space_group": "P2_1/c", "property": "Seebeck coefficient against doping and temperature", "of": {"carriers": "electrons"}, "method": {"name": "Boltzmann equation at a constant relaxation time, on r²SCAN's bands with spin–orbit coupling", "program": "The DFT code and BoltzTraP2 26.3.1", "known_error": "In our tests on six undoped semimetals at 300 K, it had the wrong sign in four, and missed the measured coefficients by 9 to 177 μV/K. In later tests with the DFT code on ScAs and WSi₂, whose bands overlap by over 1 eV, it had the right signs, and missed their small coefficients by up to 7 μV/K. Our only test on a doped crystal whose bands overlap by over 0.1 eV in r²SCAN was Cu₃SbSe₄, which is really a semiconductor, and there it missed measured coefficients by up to 340 μV/K."}, "notes": ["BoltzTraP2 interpolated the bands from 837 k-points that symmetry leaves distinct, and misses further points near the edges by about 6 meV.", "Each mass is that of one parabolic band with as many electrons and the same conductivity or Seebeck coefficient. Those are of the electrons alone, and count the undoped crystal's own among them.", "The values without an axis are for grains of all orientations side by side. In so low a symmetry the axes are the conductivity's principal ones, which are found anew at each doping and temperature.", "While one sign of carrier conducts, the coefficient depends on how the relaxation time changes with energy, and not on its length. The second set of values has scattering in proportion to the density of states, which in doped crystals missed measurements by more, nearly always falling short, and sometimes had the wrong sign. Among undoped semimetals it had the measured sign in CoSi, NbP, NbAs, TaAs and ScAs, but on r²SCAN's bands not in Fe₂VAl.", "Doping only moves the Fermi level in the static crystal's bands, which is crude at 10²¹ per cm³. Phonon drag and polarons are left out, and whether the crystal can be so doped or so heated isn't calculated."], "caution": "Some of these results are doubtful; see the notes after them.", "values": {"net_doping_per_cm3": [1e+18, 1e+19, 1e+20, 1e+21], "seebeck_coefficient_microvolt_per_K": {"300 K": [-28, -28, -34, -46], "600 K": [-20, -21, -29, -63], "900 K": [-7, -7, -15, -59]}, "seebeck_coefficient_with_scattering_by_density_of_states_microvolt_per_K": {"300 K": [68, 67, 62, -8], "600 K": [75, 75, 75, 38], "900 K": [70, 70, 71, 59]}, "seebeck_coefficient_by_axis_microvolt_per_K": {"best conducting": {"300 K": [-23, -24, -30, -43], "600 K": [-7, -8, -17, -58], "900 K": [10, 9, 2, -49]}, "second": {"300 K": [-26, -26, -33, -43], "600 K": [-22, -22, -29, -53], "900 K": [-12, -13, -18, -48]}, "third": {"300 K": [-43, -44, -48, -59], "600 K": [-52, -53, -61, -89], "900 K": [-45, -46, -55, -95]}}, "conductivity_over_relaxation_time_1e18_per_ohm_m_s": {"300 K": [38, 39, 40, 62], "600 K": [46, 46, 47, 63], "900 K": [56, 57, 57, 67]}, "conductivity_over_relaxation_time_by_axis_1e18_per_ohm_m_s": {"best conducting": {"300 K": [57, 57, 60, 90], "600 K": [71, 71, 71, 92], "900 K": [89, 89, 88, 99]}, "second": {"300 K": [37, 37, 38, 59], "600 K": [43, 43, 44, 58], "900 K": [50, 50, 50, 59]}, "third": {"300 K": [21, 21, 23, 39], "600 K": [25, 25, 26, 41], "900 K": [31, 31, 32, 44]}}, "undoped_seebeck_coefficient_microvolt_per_K": {"300 K": -27, "600 K": -20, "900 K": -7}, "undoped_seebeck_coefficient_with_scattering_by_density_of_states_microvolt_per_K": {"300 K": 68, "600 K": 74, "900 K": 70}, "undoped_seebeck_coefficient_by_axis_microvolt_per_K": {"best conducting": {"300 K": -23, "600 K": -7, "900 K": 10}, "second": {"300 K": -26, "600 K": -22, "900 K": -12}, "third": {"300 K": -43, "600 K": -52, "900 K": -45}}, "undoped_conductivity_over_relaxation_time_1e18_per_ohm_m_s": {"300 K": 38, "600 K": 46, "900 K": 56}, "undoped_conductivity_over_relaxation_time_by_axis_1e18_per_ohm_m_s": {"best conducting": {"300 K": 57, "600 K": 71, "900 K": 89}, "second": {"300 K": 37, "600 K": 43, "900 K": 50}, "third": {"300 K": 21, "600 K": 25, "900 K": 31}}, "undoped_carriers_of_each_sign_per_cm3": {"300 K": 2.9e+20, "600 K": 3.8e+20, "900 K": 5e+20}, "fermi_level_above_the_conduction_band_bottom_eV": {"300 K": [0.08, 0.08, 0.09, 0.16], "600 K": [0.05, 0.05, 0.06, 0.14], "900 K": [0.02, 0.02, 0.03, 0.12]}, "conductivity_mass_in_electron_masses": {"300 K": [0.56, 0.56, 0.57, 0.66], "600 K": [0.65, 0.65, 0.66, 0.72], "900 K": [0.74, 0.74, 0.74, 0.79]}, "seebeck_mass_in_electron_masses": {"300 K": [2.7, 2.7, 2.8, 2.8], "600 K": [2.7, 2.7, 2.7, 2.6], "900 K": [2.5, 2.5, 2.5, 2.4]}, "highest_power_factor_over_relaxation_time_1e10_W_per_m_K2_s": {"300 K": 13, "600 K": 25, "900 K": 23}, "doping_at_that_power_factor_per_cm3": {"300 K": 1e+21, "600 K": 1e+21, "900 K": 1e+21}, "seebeck_coefficient_at_that_power_factor_microvolt_per_K": {"300 K": -46, "600 K": -63, "900 K": -59}, "overlap_of_these_bands_eV": 0.37}, "structure": {"cell": {"a": 5.835, "b": 4.794, "c": 8.042, "beta": 96.37}, "sites": [["Sn", "2a", 0, 0, 0], ["P", "4e", 0.2812, 0.2132, 0.7564], ["P", "4e", 0.4082, 0.6121, 0.0995]], "relaxed_in": "r²SCAN", "starting_structure": "a calculated one from the Alexandria database"}, "ground_state": {"method": "r²SCAN", "program": "dft", "energy_above_hull_meV_per_atom": 105, "magnetic_order": "none"}, "notes_on_the_results": {"notes": ["The undoped crystal's own electrons and holes change the coefficient by 10 μV/K or more up to 10²¹ per cm³ at 300 K, up to 10²¹ at 600 K and up to 10²¹ at 900 K, and the second set's often at heavier doping and lower temperature too. Those values hang on the overlap, and on giving electrons and holes the same relaxation time. r²SCAN can close a real gap. HSE06 gives these bands no gap.", "The bands have an overlap of 0.37 eV, against an overlap of 0.37 eV without spin–orbit coupling. A narrow gap or an overlap can change much with the method, and these results with it.", "Within 0.3 eV of their bottom, the conduction bands have minima at a point near k = (0, 0.08, 0) (2 valleys), at a point near k = (0.24, 0.37, 0.17) (4 valleys, 0.03 eV higher), at the zone-boundary point k = (0.5, 0.5, −0.5) (one valley, shared by 2 bands, 0.07 eV higher), at a point near k = (0.18, 0, −0.4) (2 valleys, 0.10 eV higher) and further off at other points. Here k is in the reciprocal axes of the conventional cell. Valleys with a barrier of under 15 meV between them count as one.", "If the real crystal has a gap, even HSE06 may leave it too narrow or closed, since the structure was relaxed without one, which can move the bonds that set it.", "The undoped values hang on the overlap, and the coefficient above all on the assumption that electrons and holes have the same relaxation time. At 300, 600 and 900 K the two sets disagree even in its sign, so the bands alone don't settle it.", "The highest power factor is sought among the dopings of 10¹⁷ to 10²¹ per cm³ that give the coefficient the carriers' own sign, and leave the Fermi level within 0.5 eV of the overlap. At 300, 600 and 900 K it is still rising at one of those limits. At 300, 600 and 900 K its coefficient is under 100 μV/K in size, so the carriers' own conduction of heat would leave a poor thermoelectric."]}, "run_times": {"this_property": ["r²SCAN+SOC single point with band energies, 4 runs (10 atoms, 240 k-points): from 20 s (bands at 55 k-points) to 57 s (bands at 266 k-points) on 16 vCPUs (Intel Xeon), summing to 2.6 min.", "BoltzTraP2, band interpolation and Boltzmann transport (10 atoms, 9 bands, 837 irreducible k-points): 31 s on 4 vCPUs (AMD EPYC).", "BoltzTraP2, band interpolation and search for valleys (10 atoms, 9 bands, 837 irreducible k-points): 27 s on 4 vCPUs (AMD EPYC).", "Together these used 46 vCPU-minutes."]}}